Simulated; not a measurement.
{"formula": "AgMgCrF6", "space_group": "P-31c", "property": "orbital make-up of the electronic states", "method": {"name": "r²SCAN+U (U = 1 eV on Cr), with Löwdin's projections of the states", "program": "our DFT code", "known_error": "In our tests on eleven compounds of Cr to Ni, VASP's U, which acts on other orbitals than our DFT code's, gave the d states 1 to 9 points more of the valence edge, in one made the lowest empty state another band's, and moved the d states' centre up by up to 0.4 eV and the anion's p down by up to 0.6 in the five where those were compared, while another choice of orbitals often changes a share by 10 to 60% of itself."}, "notes": ["Our DFT code projects the states on free atoms' orbitals, made orthogonal by Löwdin's method, and our own script averages over energy, so counts and shares are approximate.", "A shell's centre is the mean energy of the middle 80% of its filled states, over all its element's atoms, and its marks are the means around their 10% and 90% points. Its count includes its share of the bonds, so a formally empty shell has one too.", "What a shell has below the lowest energy that is counted, as in the 2s bands of N, O and F, is left out, so its count can be short.", "Energies are from the valence-band top, and states are counted down to −12 eV. A shell may have gaps between its marks, so its centre is a mean and needn't be a level. Weight in a distant band can pull a mark far out, and the centre too.", "The U lowers the filled states of the shell that it acts on and raises the empty ones, so these figures depend on its size.", "The shares of the highest filled and the lowest empty state are means over any states that are degenerate with them. Those within 0.3 eV can differ, since a flatter band nearby can outweigh that state.", "The rest of the states lies in shells that aren't named, such as most elements' outer s, or in no orbital, as between the atoms. Most metals' empty p shells aren't projected on, so their neighbours' counts and shares take in part of that weight.", "The remaining notes are on the crystal's structure and ground state.", "In our tests on five chlorides and bromides, the gap in r²SCAN with a U was up to 1.5 eV too narrow. We have tested no fluoride, whose gap may be several eV too narrow.", "r²SCAN+U can choose the wrong magnetic order, or give one to a crystal that really has none."], "caution": "The crystal's structure or ground state is in some doubt; see the notes after the results.", "values": {"filled_shells": {"Ag 4d": {"electrons_per_atom": 10.0, "centre_eV": -0.62, "lower_mark_eV": -1.7, "upper_mark_eV": -0.1}, "Cr 3d": {"electrons_per_atom": 3.9, "centre_eV": -2.77, "lower_mark_eV": -5.9, "upper_mark_eV": -0.8}, "F 2p": {"electrons_per_atom": 5.7, "centre_eV": -4.49, "lower_mark_eV": -5.8, "upper_mark_eV": -3.2}}, "shares_within_0.3_eV_of_the_valence_band_top_percent": {"Ag 4d": 83, "F 2p": 12, "Cr 3d": 4, "the rest": 1}, "shares_within_0.3_eV_of_the_conduction_band_bottom_percent": {"Cr 3d": 72, "F 2p": 19, "the rest": 8}, "shares_of_the_highest_filled_state_percent": {"Ag 4d": 71, "F 2p": 18, "Cr 3d": 10, "the rest": 1}, "shares_of_the_lowest_empty_state_percent": {"Cr 3d": 71, "F 2p": 16, "the rest": 13}, "other_spins_edge_below_the_valence_band_top_eV": 0.08, "other_spins_edge_above_the_conduction_band_bottom_eV": 0.4, "top_and_bottom_have_opposite_spins": false}, "structure": {"cell": {"a": 5.214, "c": 10.305}, "sites": [["Ag", "2b", 0, 0, 0], ["Mg", "2c", "1/3", "2/3", 0.25], ["Cr", "2d", "2/3", "1/3", 0.25], ["F", "12i", 0.0106, 0.3743, 0.6487]], "relaxed_in": "r²SCAN+U (U = 1 eV on Cr)", "starting_structure": "a calculated one from the Alexandria database"}, "ground_state": {"method": "r²SCAN+U", "program": "our DFT code", "energy_above_hull_meV_per_atom": 32, "magnetic_order": "ferromagnetic", "kind_of_order_is_decided_in_this_method": false}, "notes_on_the_results": {"notes": ["The remaining notes are on the crystal's structure and ground state.", "The magnetic order is undecided, since the lowest states are too close to rank with confidence.", "The gap depends on the order: in r²SCAN+U and on the same k-points, another state, with opposed spins and no net moment, has a gap that is 0.12 eV wider."]}, "run_times": {"this_property": ["Our DFT code, r²SCAN+U single point with density of states (18 atoms, 108 k-points, 864-point k-mesh for the density of states, spin-polarised): 35 s on 16 vCPUs (AMD EPYC)."]}}